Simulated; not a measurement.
{"formula": "TaNbAs4", "space_group": "Cm", "property": "relaxed structure and formation energy", "method": {"name": "r²SCAN", "program": "dft", "known_error": "On compounds other than oxides and halides in our tests, it missed measured formation enthalpies by 0.06 eV per atom and volumes by 1.6% on average. Its competing phases and elements may have used any of our builds. Put on one zero, their energies agreed within 0.13 meV per atom in nine of ten, but about one magnetic run in fifty ended in another state."}, "notes": ["A learned potential took the relaxation's first steps, and DFT finished it. No distortion of lower symmetry was looked for, except any that an order of spins or orbitals brings, so the crystal may be unstable against one.", "The values with spin–orbit coupling rest on a further run, with no atom moved. All the others leave it out.", "The hull is built from a list of measured and predicted phases of these elements, in the same method. Most of those were relaxed by a learned potential and then loosely by DFT, which in a few left the potential's cell as it was.", "In our tests the cohesive energies of 22 transition metals missed by 0.4 eV per atom on average, and a compound carries its elements' errors in proportion.", "The states at the Fermi level are averaged over about 0.1 eV.", "A label such as As1 counts that element's sites, in the structure's order.", "The formation energy is relative to bcc Ta, bcc Nb and black As (not its usual form).", "Our list of phases has no other structure of this formula, so none was compared."], "structure": {"cell": {"a": 9.371, "b": 3.416, "c": 7.82, "beta": 119.61}, "sites": [["Ta", "2a", 0, 0, 0], ["Nb", "2a", 0.3147, 0, 0.3928], ["As", "2a", 0.0175, 0, 0.6691], ["As", "2a", 0.298, 0, 0.7256], ["As", "2a", 0.5626, 0, 0.3013], ["As", "2a", 0.7519, 0, 0.0905]], "relaxed_in": "r²SCAN", "before_relaxation": {"source": "a calculated one from the Open Quantum Materials Database", "space_group": "Cm", "cell": {"a": 9.444, "b": 3.415, "c": 7.863, "beta": 119.54}, "sites": [["Ta", "2a", 0, 0, 0], ["Nb", "2a", 0.3139, 0, 0.3919], ["As", "2a", 0.0163, 0, 0.6686], ["As", "2a", 0.298, 0, 0.7246], ["As", "2a", 0.5617, 0, 0.302], ["As", "2a", 0.7519, 0, 0.0887]]}}, "values": {"formation_energy_eV_per_atom": -0.573, "energy_above_hull_meV_per_atom": 0, "cohesive_energy_eV_per_atom": 4.88, "band_gap_eV": 0.0, "states_at_fermi_level_per_eV_per_atom": 0.07, "unenhanced_sommerfeld_coefficient_mJ_per_K2_per_mol_of_atoms": 0.16, "density_g_per_cm3": 8.75, "volume_Å3_per_atom": 18.14, "magnetic_order": "none", "formation_energy_with_spin_orbit_eV_per_atom": -0.572, "band_gap_with_spin_orbit_eV": 0.0, "states_at_fermi_level_with_spin_orbit_per_eV_per_atom": 0.07, "dimensions_of_bonding": 3, "is_polar": true, "nearest_neighbours_Å": {"As–As": 2.44, "Ta–As": 2.66, "Nb–As": 2.67}, "neighbours": {"Ta": "8 As at 2.66 to 2.74 Å, 1 Nb at 3.03 Å and 2 Ta at 3.42 Å", "Nb": "8 As at 2.67 to 2.75 Å, 1 Ta at 3.03 Å and 2 Nb at 3.42 Å", "As1": "3 As (1 at 2.44 and 2 at 2.87 Å), 2 Nb at 2.67 Å and 1 Ta at 2.67 Å", "As2": "3 As (1 at 2.44 and 2 at 2.87 Å), 2 Ta at 2.66 Å and 1 Nb at 2.68 Å", "As3": "3 Nb (2 at 2.71 and 1 at 2.75 Å), 2 Ta at 2.73 Å and 3 As (1 at 2.96 and 2 at 3.06 Å)", "As4": "3 Ta (2 at 2.71 and 1 at 2.74 Å), 2 Nb at 2.73 Å and 3 As (1 at 2.96 and 2 at 3.06 Å)"}, "lowest_mixture_of_other_formulas": [{"formula": "NbAs2", "space_group": "C2/m", "share_of_atoms": 0.5, "formation_energy_eV_per_atom": -0.608, "structure_is_from": "the Materials Project"}, {"formula": "TaAs2", "space_group": "C2/m", "share_of_atoms": 0.5, "formation_energy_eV_per_atom": -0.537, "structure_is_from": "the Materials Project"}], "energy_above_that_mixture_meV_per_atom": 0}, "notes_on_the_results": {"notes": ["Through its 8 As, Ta shares faces with 2 Ta and 1 Nb, edges with 6 Nb, and corners with 4 Ta. Through its 8 As, Nb shares faces with 1 Ta and 2 Nb, edges with 6 Ta, and corners with 4 Nb.", "The relaxed crystal is itself among the listed phases, one from OQMD.", "No lower state came from starting with parallel spins.", "It has no gap, as the valence and conduction bands overlap, by at least 0.28 eV.", "With spin–orbit coupling it has no gap, as the valence and conduction bands overlap by at least 0.22 eV. Without it there is none, as they overlap by at least 0.28 eV. The two overlaps come from different k-points, so a change in them needn't all be the coupling's."]}, "run_times": {"relaxation_and_ground_state": ["The learned potential PET-MAD, first guess at the structure, which DFT may not use (6 atoms): 17 s on 4 vCPUs (AMD EPYC).", "r²SCAN single point, 5 runs (6 atoms): from 12 s (300 k-points, light settings) to 28 s (810 k-points) on 4 vCPUs (AMD EPYC), summing to 96 s.", "r²SCAN relaxation (6 atoms, 180 k-points, 6 steps): 21 s on 4 vCPUs (AMD EPYC).", "r²SCAN relaxation (6 atoms, 384 k-points, 5 steps): 8 s on 16 vCPUs (AMD EPYC).", "r²SCAN single point with band energies, 2 runs (6 atoms, 432 k-points): 14 s (bands at 516 k-points) and 35 s (bands at 1,894 k-points) on 16 vCPUs (AMD EPYC).", "r²SCAN single point with band energies, 2 runs (6 atoms, 432 k-points): 17 s (bands at 51 k-points) and 22 s (bands at 45 k-points) on 4 vCPUs (AMD EPYC).", "r²SCAN single point with density of states (6 atoms, 225 k-points, 1,800-point k-mesh for the density of states): 15 s on 16 vCPUs (AMD EPYC).", "r²SCAN+SOC single point with density of states (6 atoms, 225 k-points, 1,800-point k-mesh for the density of states): 85 s on 16 vCPUs (AMD EPYC).", "r²SCAN+SOC single point with band energies (6 atoms, 225 k-points, bands at 12 k-points): 14 s on 16 vCPUs (AMD EPYC).", "Together these used 57 vCPU-minutes."]}}